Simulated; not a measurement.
{"formula": "Au5Zn7", "space_group": "C2/m", "property": "orbital make-up of the electronic states", "method": {"name": "r²SCAN, with Löwdin's projections of the states", "program": "our DFT code", "known_error": "In our tests on 61 crystals, our DFT code and VASP agreed within 0.05 eV on a centre and 1 point on a share nine times in ten, but another choice of orbitals often changes a share by 10 to 60% of itself, and typically moves a centre by 0.1 eV, or by 0.3 for an early metal's d and 0.7 for a metal's p."}, "notes": ["Our DFT code projects the states on free atoms' orbitals, made orthogonal by Löwdin's method, and our own script averages over energy, so counts and shares are approximate.", "A shell's centre is the mean energy of the middle 80% of its filled states, over all its element's atoms, and its marks are the means around their 10% and 90% points. Its count includes its share of the bonds, so a formally empty shell has one too.", "In our tests against measurement (in arXiv:1505.05245 and arXiv:2007.11150), r²SCAN put the d states of Zn and Cd 1.6 to 3.2 eV too high.", "Energies are from the Fermi level, and states are counted down to −12 eV, or −17 for Zn 3d. A shell may have gaps between its marks, so its centre is a mean and needn't be a level. Weight in a distant band can pull a mark far out, and the centre too.", "Densities of states are of both spins, and are converged to about 5%, except beside narrow peaks and in dips. Those at the Fermi level are averaged over about 0.1 eV, so beside a steep edge they take in its tail.", "These states are calculated without spin–orbit coupling, which would split Au 5d."], "caution": "Some of these results are doubtful; see the notes after them.", "structure": {"cell": {"a": 7.36, "b": 4.534, "c": 12.213, "beta": 103.14}, "sites": [["Au", "2a", 0, 0, 0], ["Au", "4i", 0.2579, 0, 0.8468], ["Au", "4i", 0.3193, 0, 0.4247], ["Zn", "2c", 0, 0, 0.5], ["Zn", "4i", 0.1144, 0, 0.2247], ["Zn", "4i", 0.3609, 0, 0.6527], ["Zn", "4i", 0.3754, 0, 0.0848]], "relaxed_in": "r²SCAN", "starting_structure": "a calculated one from the Alexandria database"}, "values": {"filled_shells": {"Au 5d": {"electrons_per_atom": 9.8, "centre_eV": -5.15, "lower_mark_eV": -7.2, "upper_mark_eV": -3.9}, "Zn 3d": {"electrons_per_atom": 10.0, "centre_eV": -7.73, "lower_mark_eV": -8.2, "upper_mark_eV": -6.8}}, "states_at_the_fermi_level_per_eV_per_atom": 0.25, "mean_states_per_eV_per_atom_in_ranges_from_the_fermi_level": {"−1.5 to 0 eV": 0.27, "−0.3 to 0 eV": 0.26, "0 to 0.3 eV": 0.25, "0 to 1.5 eV": 0.25}, "shares_at_the_fermi_level_percent": {"Au 5d": 9, "Zn 3d": 1, "the rest": 90}, "states_at_the_fermi_level_per_eV_per_atom_of_its_element": {"Au 5d": 0.056, "Zn 3d": 0.005}}, "ground_state": {"method": "r²SCAN", "program": "our DFT code", "energy_above_hull_meV_per_atom": 43, "magnetic_order": "none"}, "notes_on_the_results": {"notes": ["Within 1.5 eV of the Fermi level the density of states, per eV and atom and averaged over about 0.1 eV, is highest (0.29) at −0.65 eV. Within 1.5 eV of the Fermi level it is lowest (0.23) at +0.60 eV.", "The rest of the states lies in shells that aren't named, such as most elements' outer s, or in no orbital, as between the atoms. At the Fermi level it is so large that the named shells are a poor description. Most metals' empty p shells aren't projected on, so their neighbours' counts and shares take in part of that weight."]}, "run_times": {"this_property": ["Our DFT code, r²SCAN single point with density of states (12 atoms, 9×9×9 k-mesh, 17×17×17 k-mesh for the density of states): 2.1 min on 16 vCPUs (AMD EPYC)."]}}